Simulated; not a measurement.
{"formula": "BiF3", "space_group": "P-3c1", "property": "refractive index and optical absorption", "method": {"name": "r²SCAN by independent particles, moved to HSE06's gap, without excitons, local fields, phonons or spin–orbit coupling", "program": "dft", "known_error": "In our tests on 54 crystals with direct gaps over 1.2 eV, it missed the refractive index measured below the gap by 3% on average, while Abbe numbers were about a quarter too high, and absorption near the edge was often only half the measured."}, "notes": ["If p, d or f levels of Bi form a band edge, spin–orbit coupling mixes them, which can brighten a weak or forbidden transition, though not one that parity forbids.", "The onsets share the error of HSE06's gap. In our tests on 56 compounds of Tl, Pb or Bi, HSE06 without spin–orbit coupling missed the measured gap by 0.5 eV on average, and was usually too wide.", "Coordinates of k are in the reciprocal axes of the conventional cell.", "The remaining notes are on the crystal's structure and ground state.", "Without spin–orbit coupling, the gap in r²SCAN of a compound of Pb, Bi or Po can be far wider than the real one, as it is in PbTe and Bi₂Te₃.", "With spin–orbit coupling a gap in r²SCAN is usually too narrow, so it needn't be nearer the real one than the gap without."], "caution": "Some of these results are doubtful; see the notes after them.", "structure": {"cell": {"a": 7.042, "c": 7.173}, "sites": [["Bi", "6f", 0.3456, 0, 0.25], ["F", "2a", 0, 0, 0.25], ["F", "4d", "1/3", "2/3", 0.1811], ["F", "12g", 0.0644, 0.3749, 0.9203]], "relaxed_in": "r²SCAN", "starting_structure": "a calculated one from the Materials Cloud three-dimensional crystals database, as copied in the data set Massive Atomic Diversity"}, "values": {"refractive_index_at_long_wavelengths": 1.88, "electronic_permittivity": 3.52, "refractive_index_at_589_nm": 1.91, "refractive_index_at_589_nm_by_polarisation": {"across c": 1.9, "along c": 1.91}, "birefringence_at_long_wavelengths": 0.009, "birefringence_at_589_nm": 0.01, "abbe_number": 42, "onset_of_direct_absorption_at_1_per_μm_eV": 6.91, "onset_above_band_gap_eV": 0.06, "onset_of_direct_absorption_at_10_per_μm_eV": 6.94, "direct_absorption_at_589_nm_per_μm": 0, "efficiency_of_an_ideal_solar_cell_0.5_μm_thick_by_direct_absorption_percent": 0.0}, "measured": ["Measured on BiF3 (phase not stated): refractive index 1.74 (at 589 nm).", "Measured on BiF3 (cubic, Fm-3m): refractive index 1.74 (at 589 nm)."], "ground_state": {"method": "r²SCAN", "program": "dft", "energy_above_hull_meV_per_atom": 11, "magnetic_order": "none"}, "notes_on_the_results": {"notes": ["Every transition is moved up by 0.92 eV, which makes the least direct gap 6.91 eV, as in HSE06. The band gap in HSE06 is 6.86 eV, and without phonons nothing is absorbed between the two.", "The transition across r²SCAN's least direct gap, at a point near k = (0.33, 0.26, 0.32), is weak: its Kane energy 2|p|²/m is 0.06 eV, as a mean over polarisations (0.02 across c and 0.15 along c). The first transition at that point whose mean Kane energy is 1 eV or more lies 0.23 eV higher. But absorption is strong just above that gap, so the transition across the least direct gap doesn't describe the edge.", "Up to 14 eV, the mean ε₂, smoothed, has peaks of 8.6 at 7.4 eV, 7.8 at 8.6 eV and 3.6 at 10.8 eV.", "Spin–orbit coupling, which is left out, narrows the least direct gap by 1.09 eV, and may move the onsets by as much.", "The remaining notes are on the crystal's structure and ground state.", "The crystal lies 11 meV per atom above another structure of this formula, in space group Pnma."]}, "run_times": {"this_property": ["HSE06 single point with band energies (24 atoms, 18 k-points, bands at 6 k-points): 28 s on 16 vCPUs (AMD EPYC).", "r²SCAN single point with independent-particle optics, 2 runs (24 atoms, 4×4×4 k-mesh): 30 s (1 k-point for the optics, 48 empty bands) and 25 min (73 empty bands) on 4 vCPUs (Intel Xeon).", "Together these used 1.9 vCPU-hours."]}}